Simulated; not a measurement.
{"formula": "AgCuF6", "space_group": "P312", "property": "lattice thermal conductivity", "of": {"temperature_K": 600}, "method": {"name": "the phonons' Boltzmann equation with three-phonon, four-phonon and isotope scattering but none by spins, and wave-like tunnelling between branches, on forces from r²SCAN", "program": "The DFT code, phono3py 4.13 and FourPhonon 1.3, with our own scripts for the force constants", "known_error": "In our test of r²SCAN near 300 K on 44 crystals that are bonded in three dimensions, it lay typically 13% above single crystals' measured values and 50% above polycrystals', and one in ten was off by a factor of 2. None of those was a metal or a magnet, or held hydrogen."}, "notes": ["Ag and Cu are ordered here on sites with like surroundings, over which a real sample may mix them at random. The conductivity is the ordered model's. Scattering by disorder is left out, so the disordered alloy's may be several times lower, above all where it mixes unlike masses.", "The conductivity is a mean over directions, for the perfect lattice as it is at 0 K, whether or not that survives to this temperature.", "The force constants were fitted to the forces in 170 randomly displaced supercells, with Born charges found by perturbation theory with PBEsol+U, on the crystal as relaxed in that, with a U of 5 eV on Ag and 7 eV on Cu.", "The forces are those of the ferrimagnetic state that was calculated, at 0 K. Heat that the spins carry is left out, and so is their scattering of phonons. That scattering would lower the lattice's part, above all where the spins are disordered. In our test at 300 K, MnF₂, MnO and MnTe, and NiO and Fe₂O₃ with a U, came out at 0.7 to 1.4 times their measured conductivities, but Cr₂O₃ at 3.4 times.", "The strongest bonds set the cubic forces' share, which says little of a loosely held atom.", "The carriers' medians are weighted by the heat that each mode carries, and that of the free path needn't be the product of the other two. These medians follow whichever modes still carry the heat, so more scattering can raise them.", "Branches are counted from the lowest at each wavevector.", "The phonons' mesh has 1,331 wavevectors, and a listed mode's share of the heat is that of all its equivalent wavevectors together. The modes nearest Γ also stand for the longer waves that the mesh misses, so their shares, and those of the lowest frequencies, depend on the mesh.", "Tunnelling between branches is in the conductivity, and is left out of the shares of the heat and of the medians.", "The heat capacity and the diffusivity too are the vibrations' alone.", "Wavevectors q are in the reciprocal axes of the conventional cell.", "The remaining notes are on the crystal's structure and ground state.", "r²SCAN can choose the wrong magnetic order, or give one to a crystal that really has none."], "caution": "The crystal's structure or ground state is in some doubt; see the notes after the results.", "structure": {"cell": {"a": 4.852, "c": 4.649}, "sites": [["Ag", "1a", 0, 0, 0], ["Cu", "1d", "1/3", "2/3", 0.5], ["F", "6l", 0.019, 0.3515, 0.2635]], "relaxed_in": "r²SCAN", "starting_structure": "a calculated one from the Alexandria database"}, "values": {"conductivity_W_per_m_K": 4.2, "conductivity_by_axis_W_per_m_K": {"a": 3.4, "b": 3.4, "c": 5.8}, "isotopically_pure_conductivity_W_per_m_K": 4.2, "conductivity_in_100_nm_grains_W_per_m_K": 3.4, "conductivity_by_axis_within_one_100_nm_grain_W_per_m_K": {"a": 2.6, "b": 2.6, "c": 4.9}, "frequency_below_which_heat_is_carried_in_100_nm_grains_cm-1": {"50%": 74, "90%": 150}, "percent_of_heat_by_the_lowest_three_branches_in_100_nm_grains": 85, "lattice_thermal_diffusivity_mm2_per_s": 1.3, "isochoric_heat_capacity_MJ_per_m3_K": 3.34, "heat_carriers": {"median_free_path_nm": 15, "median_speed_km_per_s": 2.7, "median_lifetime_ps": 5.0, "percent_of_heat_capacity_that_carries_half_the_heat": 1.3}, "frequency_below_which_heat_is_carried_cm-1": {"50%": 66, "90%": 132}, "percent_of_heat_by_frequency_cm-1": {"0 to 25": 6, "25 to 50": 27, "50 to 75": 26, "75 to 100": 21, "100 to 125": 9, "125 to 150": 3, "150 to 175": 2, "175 to 200": 1, "200 to 225": 1, "over 225": 4}, "percent_of_heat_by_branch": {"1": 31, "2": 30, "3": 27, "4": 2, "5": 1, "6": 1, "7 to 24": 7}, "modes_that_carry_the_most_heat": [{"branch": 3, "at": "q = (1/11, 0, 0)", "equivalent_wavevectors": 6, "frequency_cm-1": 33, "speed_km_per_s": 4.5, "lifetime_ps": 26, "percent_of_heat": 4.9}, {"branch": 3, "at": "q = (1/11, 0, 1/11)", "equivalent_wavevectors": 12, "frequency_cm-1": 52, "speed_km_per_s": 5.2, "lifetime_ps": 9.2, "percent_of_heat": 3.9}, {"branch": 2, "at": "q = (1/11, 0, 1/11)", "equivalent_wavevectors": 12, "frequency_cm-1": 29, "speed_km_per_s": 3.5, "lifetime_ps": 18, "percent_of_heat": 3.6}, {"branch": 1, "at": "q = (1/11, 0, 1/11)", "equivalent_wavevectors": 12, "frequency_cm-1": 23, "speed_km_per_s": 2.3, "lifetime_ps": 33, "percent_of_heat": 2.9}, {"branch": 1, "at": "q = (1/11, 0, 0)", "equivalent_wavevectors": 6, "frequency_cm-1": 16, "speed_km_per_s": 2.2, "lifetime_ps": 50, "percent_of_heat": 2.2}, {"branch": 2, "at": "q = (1/11, 0, 0)", "equivalent_wavevectors": 6, "frequency_cm-1": 26, "speed_km_per_s": 3.5, "lifetime_ps": 19, "percent_of_heat": 2.2}, {"branch": 3, "at": "q = (0, 0, 1/11)", "equivalent_wavevectors": 2, "frequency_cm-1": 33, "speed_km_per_s": 5.0, "lifetime_ps": 28, "percent_of_heat": 2.2}, {"branch": 2, "at": "q = (2/11, 0, 1/11)", "equivalent_wavevectors": 12, "frequency_cm-1": 43, "speed_km_per_s": 3.3, "lifetime_ps": 10, "percent_of_heat": 1.4}], "heat_capacity_weighted_anharmonic_linewidth_percent_of_frequency": 3.8, "cubic_forces_at_classical_thermal_displacements_percent_of_harmonic": 29, "four_phonon_percent_of_heat_carrying_phonons_scattering": 15, "tunnelling_percent_of_conductivity": 9}, "ground_state": {"method": "r²SCAN", "program": "dft", "energy_above_hull_meV_per_atom": 12, "magnetic_order": "ferrimagnetic"}, "notes_on_the_results": {"notes": ["The conductivity would be 17% higher without four-phonon scattering, and unchanged in the relaxation-time approximation.", "Our own correction for the longest sound waves, which phono3py's mesh samples poorly, gives 9% of the conductivity.", "The grains' walls are taken to scatter every phonon. The conductivity in grains includes 0.37 W/(m K) of tunnelling, which was calculated again with the walls' scattering added to the modes' widths. The values by axis within one grain include tunnelling.", "Tunnelling isn't calculated again for the mean values without four-phonon scattering and with one isotope of each element, but is held at 0.37 W/(m K).", "By the fitted force constants, the lowest optical mode at Γ is 137 cm⁻¹, with 91% of its kinetic energy on F; and the lowest mode of the waves that double the cell, at M, is 65 cm⁻¹, moving the atoms mostly perpendicular to c, with 43% of its kinetic energy on Ag, 38% on F and 19% on Cu. A mode can be low because its atoms are heavy, so these shares needn't show which atom is held most loosely.", "A separate calculation of its harmonic spectrum, by frozen waves, found no imaginary mode at its own wavevectors.", "The remaining notes are on the crystal's structure and ground state.", "Another structure of this formula, one from Alexandria in space group R-3, lies 11 meV per atom below the crystal.", "Without a U, the gap in r²SCAN of a compound with moments on an open d shell can be several times too narrow."]}, "run_times": {"this_property": ["Drawing of randomly displaced supercells: 1 s on 4 vCPUs (AMD EPYC).", "r²SCAN single point, 168 runs (spin-polarised): from 8 s (24 atoms, 24 k-points) to 49 s (40 atoms, 45 k-points) on 16 vCPUs, summing to 45 min.", "r²SCAN single point, 6 runs (24 atoms, 16 k-points, spin-polarised): 28 to 31 s each on 4 vCPUs (Intel Xeon), summing to 3.0 min.", "PBEsol+U single point, 2 runs (8 atoms, spin-polarised): 8 s (5×5×5 k-mesh) and 15 s (8×8×8 k-mesh) on 4 vCPUs (AMD EPYC).", "PBEsol+U relaxation (8 atoms, 252 k-points, spin-polarised, 6 steps): 21 s on 4 vCPUs (AMD EPYC).", "PBEsol+U single point with band energies, 3 runs (8 atoms, 8×8×8 k-mesh, spin-polarised): from 11 s (bands at 30 k-points) to 29 s (bands at 141 k-points) on 4 vCPUs (AMD EPYC), summing to 52 s.", "PBEsol+U DFPT permittivity and Born charges with their ground state (8 atoms, 7×7×7 k-mesh, further k-points of its own for the field's response, spin-polarised): 26 s on 16 vCPUs (AMD EPYC).", "phono3py and FourPhonon, phonon Boltzmann transport with three-phonon scattering and randomly sampled four-phonon processes, after a fit of force constants to given forces (8 atoms, 1,331 three-phonon q-points): 4.7 min on 16 vCPUs (AMD EPYC).", "Together these used 14 vCPU-hours."]}}